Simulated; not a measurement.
{"formula": "MgSe", "space_group": "F-43m", "property": "band gap under pressure", "method": {"name": "r²SCAN+rVV10, from cells of slightly less and more volume with the shape and atoms relaxed, at 0 K", "program": "dft", "known_error": "In our tests of r²SCAN on nine mostly stiff crystals without moments, the gap's dE/d ln V was on average 1.0 eV from the measured one and its dE/dP 7 meV per GPa, though a soft crystal's error per GPa can be many times that."}, "notes": ["The remaining notes are on the crystal's structure and ground state.", "The gap in r²SCAN+rVV10 is typically 20 to 30% too narrow, by our tests."], "values": {"gap_slope_with_pressure_meV_per_GPa": 92.7, "gap_slope_with_log_volume_eV": -4.71, "least_direct_gap_slope_with_log_volume_eV": -4.71, "hydrostatic_bulk_modulus_GPa": 50.8}, "measured": ["Measured on MgSe (Fm-3m): bulk modulus 62.8 GPa (powder, energy-dispersive X-ray diffraction under pressure)."], "structure": {"cell": {"a": 5.929}, "sites": [["Mg", "4a", 0, 0, 0], ["Se", "4c", 0.25, 0.25, 0.25]], "relaxed_in": "r²SCAN+rVV10", "starting_structure": "a calculated one from the Open Quantum Materials Database"}, "ground_state": {"method": "r²SCAN+rVV10", "program": "dft", "energy_above_hull_meV_per_atom": 24, "band_gap_eV": 3.31, "magnetic_order": "none"}, "notes_on_the_results": {"notes": ["With 2% less and more volume (steps of 0.02 in ln V), and the shape and atoms relaxed, the pressure changes by +1.06 and −0.98 GPa, which is a bulk modulus of 50.8 GPa.", "The r²SCAN+rVV10 gap changes by +95 meV when squeezed and by −93 meV when stretched, so dE/d ln V is −4.71 eV and dE/dP is 92.7 meV per GPa.", "The gap stays direct, so the least direct gap has nearly the same slope.", "The remaining notes are on the crystal's structure and ground state.", "The crystal lies 24 meV per atom above another structure of this formula, a measured one (COD 9008673) in space group Fm-3m."]}, "run_times": {"this_property": ["r²SCAN+rVV10 relaxation in a fixed cell, 3 runs (2 atoms, 9×9×9 k-mesh, 1 step): 3 s each on 4 vCPUs (AMD EPYC), summing to 9 s.", "r²SCAN+rVV10 single point with band energies, 3 runs (2 atoms, 6×6×6 k-mesh, bands at 32 k-points): 2 s each on 4 vCPUs (AMD EPYC), summing to 6 s.", "Together these used 60 vCPU-seconds."]}}